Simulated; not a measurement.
{"formula": "Ti5NbGa3", "space_group": "P6_3/mcm", "property": "electric field gradients and quadrupole couplings", "method": {"name": "r²SCAN", "program": "dft", "known_error": "In our tests on 74 crystals, none a known magnet or with a U, 83 quadrupole couplings lay typically 10% from the measured ones, but small ones can be far off, and in four salts with nearly degenerate d orbitals Fe's Mössbauer splittings were mostly 1.6 to 3 times too large."}, "notes": ["The gradients are for atoms at rest. Vzz is the tensor's principal value of largest size. A coupling is the size of eQVzz/h, for the isotope's tabulated quadrupole moment Q (Stone, IAEA, INDC(NDS)-0833, 2021). A site's number counts its element's sites in the structure's order.", "The remaining notes are on the crystal's structure and ground state.", "r²SCAN can give a metal moments that are too large, or that the real one lacks, and can choose the wrong order."], "caution": "Some of these results are doubtful; see the notes after them.", "values": {"sites": {"Ti1": {"Vzz_1e21_V_per_m2": -0.41, "asymmetry": 0.0, "isotope": "49Ti", "quadrupole_coupling_size_MHz": 2.46, "highest_NQR_line_MHz": 0.527}, "Ti2": {"Vzz_1e21_V_per_m2": 2.89, "asymmetry": 0.55, "isotope": "49Ti", "quadrupole_coupling_size_MHz": 17.2, "highest_NQR_line_MHz": 3.58}, "Nb": {"Vzz_1e21_V_per_m2": 2.51, "asymmetry": 0.0, "isotope": "93Nb", "quadrupole_coupling_size_MHz": 19.4, "highest_NQR_line_MHz": 3.24}, "Ga": {"Vzz_1e21_V_per_m2": 2.24, "asymmetry": 0.26, "Vzz_axis": "along c (towards a neighbouring Ti)", "isotope": "69Ga", "quadrupole_coupling_size_MHz": 9.24, "highest_NQR_line_MHz": 4.67}}}, "structure": {"cell": {"a": 7.848, "c": 5.446}, "sites": [["Ti", "4d", "1/3", "2/3", 0], ["Ti", "6g", 0.3316, 0, 0.25], ["Nb", "2b", 0, 0, 0], ["Ga", "6g", 0.6643, 0, 0.25]], "relaxed_in": "r²SCAN", "starting_structure": "a calculated one from the Alexandria database"}, "ground_state": {"method": "r²SCAN", "program": "dft", "energy_above_hull_meV_per_atom": 0, "magnetic_order": "ferromagnetic"}, "notes_on_the_results": {"notes": ["By Löwdin's projections, Ga's p orbital along the axis of Vzz holds 0.89 electrons, and the two across it 0.95 each on average. These counts move charge from anions to cations, so they compare only between sites with like neighbours, and to about 0.03 electron. In our tests an imbalance of under 0.2 electron followed the gradient poorly.", "At Ti1, Ti2 and Nb, a coarser mesh of k-points may change the gradient by up to a quarter, or by 0.04 × 10²¹ V/m² where it is small.", "The gradients are those of the magnetic state, whose order, uneven filling of the orbitals or slight distortion can give a site a gradient or an asymmetry that the structure's symmetry forbids. Where it makes a site's atoms differ, the largest is given. Vzz runs from −0.41 to 0.00 at Ti1 and from +2.27 to +2.51 at Nb. An NQR line leaves out the hyperfine field of that order, which would split it.", "The remaining notes are on the crystal's structure and ground state.", "In its magnetic order, a distortion shifts atoms by up to 0.03 Å, which is averaged out in the structure that is given."]}, "run_times": {"this_property": ["r²SCAN single point with electric field gradients, 2 runs (18 atoms, spin-polarised): 61 s (324 k-points) and 2.0 min (768 k-points) on 16 vCPUs (AMD EPYC).", "r²SCAN single point (18 atoms, 324 k-points, spin-polarised): 73 s on 16 vCPUs (AMD EPYC).", "Together these used 68 vCPU-minutes."]}}